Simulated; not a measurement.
{"formula": "SrY2F8", "space_group": "C2/m", "property": "refractive index and optical absorption", "method": {"name": "r²SCAN by independent particles, moved to HSE06's gap, without excitons, local fields, phonons or spin–orbit coupling", "program": "dft", "known_error": "In our tests on 54 crystals with direct gaps over 1.2 eV, it missed the refractive index measured below the gap by 3% on average, while Abbe numbers were about a quarter too high, and absorption near the edge was often only half the measured."}, "notes": ["The onsets rest on HSE06's gap, which is too narrow in such halides, and leave out excitons, which lower a real edge and so take back part of that error. In our tests on five, that gap lay from 1.5 eV under the measured edge of absorption to 0.3 above it.", "The remaining notes are on the crystal's structure and ground state.", "The gap of a halide in r²SCAN is typically 25 to 35% too narrow, by our tests."], "structure": {"cell": {"a": 6.891, "b": 10.237, "c": 4.203, "beta": 101.83}, "sites": [["Sr", "2a", 0, 0, 0], ["Y", "4h", 0, 0.3219, 0.5], ["F", "4g", 0, 0.2472, 0], ["F", "4i", 0.3794, 0, 0.2063], ["F", "8j", 0.1887, 0.1354, 0.5723]], "relaxed_in": "r²SCAN", "starting_structure": "a calculated one, made by putting other elements into a structure from the Materials Project or the Crystallography Open Database and relaxing it with the learned potential PET-OMat"}, "values": {"refractive_index_at_long_wavelengths": 1.53, "electronic_permittivity": 2.33, "refractive_index_at_589_nm": 1.54, "refractive_index_at_589_nm_by_polarisation": {"at 30° from c": 1.52, "at 18° from a": 1.54, "along b": 1.55}, "birefringence_at_long_wavelengths": 0.025, "birefringence_at_589_nm": 0.026, "abbe_number": 100, "onset_of_direct_absorption_at_1_per_μm_eV": 9.56, "onset_above_band_gap_eV": 0.15, "onset_of_direct_absorption_at_10_per_μm_eV": 10.56, "direct_absorption_at_589_nm_per_μm": 0, "efficiency_of_an_ideal_solar_cell_0.5_μm_thick_by_direct_absorption_percent": 0.0}, "ground_state": {"method": "r²SCAN", "program": "dft", "energy_above_hull_meV_per_atom": 22, "magnetic_order": "none"}, "notes_on_the_results": {"notes": ["Every transition is moved up by 1.49 eV, which makes the least direct gap 9.47 eV, as in HSE06. The band gap in HSE06 is 9.41 eV, and without phonons nothing is absorbed between the two.", "The transition across r²SCAN's least direct gap, at Γ, is weak: its Kane energy 2|p|²/m is 0.79 eV, as a mean over polarisations. The first transition at that point whose mean Kane energy is 1 eV or more lies 0.20 eV higher.", "Some polarisation reaches 1 per μm at 9.48 eV, and at 10.27 eV all of them do, a spread of 0.80 eV. The first polarisation lies at 33° from c and the last at 32° from a, 76° apart.", "Up to 16 eV, the mean ε₂, smoothed, has a peak of 4.7 at 12.6 eV."]}, "run_times": {"this_property": ["HSE06 single point with band energies (11 atoms, 36 k-points, bands at 4 k-points): 14 s on 16 vCPUs (Intel Xeon).", "r²SCAN single point with independent-particle optics, 2 runs (11 atoms, 128 k-points): 14 s (1 k-point for the optics, 42 empty bands) and 2.8 min (54 empty bands) on 4 vCPUs (AMD EPYC).", "Together these used 16 vCPU-minutes."]}}